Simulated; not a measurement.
{"formula": "CaFeRhGe2", "space_group": "I-4m2", "property": "magnetic ground state among collinear orders", "method": {"name": "r²SCAN", "program": "dft", "known_error": "On metals of V to Ni other than oxides and halides in our tests, it told rightly whether a magnet has a net moment or is an antiferromagnet in 82 of 96, made strong magnets' net moments 14% too large on average, and gave moments to 13 of 22 that have no magnetic order. Its competing phases and elements may have used any of our builds. Put on one zero, their energies agreed within 0.13 meV per atom in nine of ten, but about one magnetic run in fifty ended in another state."}, "notes": ["The moments are spins alone, and a site's is that within a sphere whose radius is about 0.4 of its atom's shortest bond.", "r²SCAN puts the magnetic metals Cr, Fe and Co too low in energy beside many of their compounds, so one that has been made can seem unstable, most of all where that element is among its competing phases.", "Plain r²SCAN's moments in the antiferromagnetic metals that we tested were about right where the measured ones are large, but 1 to 2 μB too high where those are about 2 μB or less. Plain r²SCAN also gives moments, small or large, to many metals that have no magnetic order."], "caution": "Some of these results are doubtful; see the notes after them.", "values": {"magnetic_order": "antiferromagnetic", "kind_of_order_is_decided_in_this_method": true, "net_moment_μB_per_formula_unit": 0.0, "site_moments_μB": {"Fe": [2.69, -2.69], "Ge": [0.06, -0.06, 0.0]}, "list_of_orders": [{"order": "the ground state's order (spins opposed in half of the Fe–Fe pairs at 4.06 Å and half at 6.05 Å)", "energy_meV_per_magnetic_atom": -126}, {"order": "spins opposed in all of the Fe–Fe pairs at 4.06 Å and half at 6.05 Å", "energy_meV_per_magnetic_atom": -62}, {"order": "parallel spins", "energy_meV_per_magnetic_atom": 0}, {"order": "spins opposed in none of the Fe–Fe pairs at 4.06 Å and all at 6.05 Å", "energy_meV_per_magnetic_atom": 28}]}, "structure": {"cell": {"a": 4.046, "c": 10.683}, "sites": [["Ca", "2a", 0, 0, 0], ["Fe", "2c", 0, 0.5, 0.25], ["Rh", "2d", 0, 0.5, 0.75], ["Ge", "4e", 0, 0, 0.3786]], "relaxed_in": "r²SCAN", "starting_structure": "a calculated one, made by putting other elements into a structure from the Materials Project or the Crystallography Open Database and relaxing it with the learned potential PET-OMat"}, "ground_state": {"method": "r²SCAN", "program": "dft", "energy_above_hull_meV_per_atom": 53}, "notes_on_the_results": {"notes": ["By their coarse meshes of k-points, the list's energies can be several meV off.", "Spins are opposed in half of the Fe–Fe pairs at 4.05 Å and in all at 5.72 Å. The spins form alternating (101) layers, 3.8 Å apart.", "This is the lowest state found from five collinear starts. The list's distances and energies, per Fe, are from rougher runs with fewer k-points, on the structure relaxed from parallel spins. With the two compared states relaxed and with the full k-points, this state lies 132 meV per Fe below parallel spins. The list leaves out the state without moments, which lies at +560.", "In its magnetic order, a distortion strains the crystal by up to 0.8% and shifts atoms by up to 0.01 Å, which is averaged out in the structure that is given."]}}